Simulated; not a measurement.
{"property": "XPS core-level shifts at a defect", "host": "α-Al₂O₃", "formula": "Al2O3", "space_group": "R-3c", "defect": "In on a site of Al", "symbol": "In_Al(0)", "charge": 0, "series": ["Core-level shifts of the host's atoms around a guest on a site of Al in α-Al₂O₃"], "method": "Every value is calculated by DFT, and not measured, in the plane-wave PAW program VASP 6.6.1. The cell has 190 sites, on a lattice from r²SCAN in our DFT code, with one mean-value k-point, a cutoff of 410 eV and the PAW files Al_GW, In_d and O. The start is the lowest state of this charge in an earlier search of many sites, shapes and spins, in r²SCAN and HSE06. Its relaxation is in the meta-GGA r²SCAN, as a closed shell. That state's bonds, charges and core levels are used to choose at most three atoms, within 5.5 Å of the defect. On that structure, r²SCAN, the screened hybrid HSE06 and the GGA PBEsol give each one's binding energy as the difference of two total energies (ΔSCF), without and with a whole core hole. Its electron leaves the cell, the valence electrons relax, and the atoms and the other core electrons are held. The hole has no spin, and there is no spin–orbit coupling. Such an energy holds a constant of the PAW file, so only its shift is given, from a reference in the same supercell. Our own code aligns each cell with the perfect one by its far atoms' core levels, and takes out the potential of a charged defect's images, as Kumagai and Oba's point charges (Phys. Rev. B 89, 195205) in the crystal's calculated static permittivity. Bader charges are from critic2, with the smooth valence density summed in the whole density's basins, so they can differ from all-electron ones. The warm-ups start from neutral atoms' density, which in a charged cell draws a harmless warning from VASP's mixer (BRMIX).", "definitions": "A positive shift is to a higher binding energy. It's that between two peaks of one sample, with one Fermi level, in the limit of few defects. A defect that moves the Fermi level also moves all the peaks together, which isn't counted. A charged defect's own potential is counted, with no screening by free carriers or by a nearby defect of the other sign. The initial-state part is from the Kohn–Sham core level in the ground state, and the screening part is the rest, which is negative where the electrons screen the hole better than at the reference. The final state is the one that an SCF with a closed shell reached, and there are no satellites, widths or intensities. Few atoms lie beside a dilute defect, so a shift doesn't show that its peak could be seen. A small v is a vacancy.", "lab_check": "This method missed its lab check, whose mark was a mean miss of 25%. On 36 shifts of a host's atom with one or two known bonds changed, r²SCAN's mean miss was 0.63 eV, or 56% of the measured shifts' mean size (59% in HSE06 and 52% in PBEsol). Of the 34 that were measured at 0.3 eV or more, it gave 33 the right sign and 1 almost no shift, but it gave the smaller shift of Si–H in silicon the wrong sign. All are lines of O, C, Si, Ge or As, so no metal's line was checked, and none was measured at a lone defect in a bulk crystal. They are of the same bond at a surface, at an interface or in a film, where its strain, screening and charge differ. Our shift was too large in 13 of the 14 where our defect was charged (mostly O–H), and too small in 15 of the 22 where it was neutral. On 6 shifts between two forms of a guest, mostly in heavily doped or implanted samples, r²SCAN's mean miss was 2.55 eV (89%), with every sign right. Most of that miss is from two shifts in SiO₂ between forms of opposite charge, which it made about 2.5 times too large.", "known_error": "In our tests in r²SCAN, a cell about twice as large moved 35 shifts at 16 charged defects by a mean 0.02 eV (1.5% of their mean size) and at most 0.08, and 12 shifts at 6 neutral ones by a mean 0.04 eV (6%) and at most 0.15, at a deep defect in silicon. A cutoff of 600 eV with harder PAW files for the light elements moved 20 shifts by a mean 0.01 eV (0.7%). Like atoms' core levels in the perfect cells differ by up to 0.04 eV, and mostly by under 0.01, so a shift of under 0.1 eV means little. Searching 47 defects again, with three times the random moves, found a state that was over 0.1 eV lower at 5 of their 154 stable charges (3%), all in oxides.", "notes": ["In's own line isn't given, as this defect is the reference for In's other forms in this crystal.", "In our tests on a few gas molecules, the frozen core of this PAW file for Al put two Al 2p shifts a mean 0.15 eV (12%) off all-electron ΔSCF's in PySCF."], "lines": [{"line": "O 1s", "atom": "O3", "which": "the O whose bonds the defect changes most, or one of several such, which is on or near a site of its own, 2.0 Å from the nearest part of the defect", "neighbours_in_r²SCAN": "3 Al at 1.82 to 1.97 Å and 1 In at 2.02 Å", "Bader_charge_in_r²SCAN_e": -1.56, "against": "the line of O in the perfect crystal", "shift_eV": {"r²SCAN": -0.02, "HSE06": 0.01, "PBEsol": -0.01}, "agreement_between_methods": "The three methods agree that it's within 0.1 eV of zero. They span 0.03 eV.", "parts_in_r²SCAN_eV": {"initial_state": 0.15, "screening": -0.17}, "alignment_and_images_included_in_r²SCAN_eV": 0.09, "reference_sites_in_r²SCAN": [{"neighbours": "4 Al at 1.86 to 1.97 Å", "Bader_charge_e": -1.67}]}, {"line": "Al 2p", "atom": "Al17", "which": "of the Al at and around the defect, the one with the largest initial-state shift, which is on or near a site of its own, 3.7 Å from the nearest part of the defect", "neighbours_in_r²SCAN": "6 O at 1.86 to 1.96 Å", "Bader_charge_in_r²SCAN_e": 2.51, "against": "the line of Al in the perfect crystal", "shift_eV": {"r²SCAN": 0.06, "HSE06": 0.06, "PBEsol": 0.05}, "agreement_between_methods": "The three methods agree that it's within 0.1 eV of zero. They span 0.01 eV.", "parts_in_r²SCAN_eV": {"initial_state": 0.07, "screening": -0.01}, "alignment_and_images_included_in_r²SCAN_eV": 0.09, "reference_sites_in_r²SCAN": [{"neighbours": "6 O at 1.86 to 1.97 Å", "Bader_charge_e": 2.51}]}], "structure_in_r²SCAN": {"shape": "One In lies on a 6-fold site of Al, with 6 O at 2.02 to 2.19 Å.", "largest_force_eV_per_Å": 0.02, "nearest_and_most_shifted_atoms": {"columns": "atom, x, y and z (Å from the defect's middle), Bader charge (e), and initial-state shift (eV; Al 2p and O 1s) from its own site in the perfect crystal, or for one of the defect's own atoms from its reference", "rows": ["In1 0.000 0.000 0.000 +1.95 –", "O2 1.873 -0.118 0.737 -1.56 +0.15", "O3 -1.039 -1.563 0.737 -1.56 +0.15", "O4 -0.834 1.681 0.737 -1.56 +0.15", "O5 -1.531 -0.044 -1.558 -1.60 -0.08", "O6 0.727 1.349 -1.558 -1.60 -0.08", "O7 0.805 -1.303 -1.558 -1.60 -0.08", "Al8 0.000 0.001 -2.812 +2.51 +0.01", "Al9 -2.425 -1.408 -0.652 +2.51 +0.04", "Al10 2.432 -1.395 -0.652 +2.51 +0.04", "Al11 -0.007 2.805 -0.652 +2.51 +0.04", "O12 1.647 -2.630 0.683 -1.67 +0.06", "O13 -3.102 -0.110 0.684 -1.67 +0.06", "O14 1.455 2.742 0.684 -1.67 +0.06", "Al15 0.006 -2.808 1.560 +2.51 -0.04", "Al16 2.429 1.410 1.561 +2.51 -0.04", "Al17 0.000 0.001 3.697 +2.51 +0.07", "O18 3.890 -1.409 0.679 -1.67 -0.12", "O19 -3.166 -2.663 0.679 -1.67 -0.12", "O20 -0.724 4.075 0.679 -1.67 -0.11", "O21 0.729 -4.022 2.858 -1.68 +0.11", "O22 -3.848 1.381 2.858 -1.68 +0.11"]}, "primitive_cell_Å": ["-4.7596 0.0000 0.0000", "2.3798 -4.1219 0.0000", "-2.3798 1.3740 4.3321"], "supercell_matrix": [[-2, -3, -1], [0, 2, -1], [3, 0, -1]], "nearest_image_Å": 12.7}, "run_times": ["r²SCAN relaxation in VASP, with core levels and a triplet's single point (190 atoms): 621 s on 16 vCPUs (Intel Xeon).", "r²SCAN relaxation of the perfect cell in VASP, with core levels and Bader charges (190 atoms): 284 s on 16 vCPUs (AMD EPYC).", "r²SCAN single point in VASP, and its Bader charges in critic2, 2 runs (190 atoms): 226 to 233 s each on 16 vCPUs (AMD EPYC).", "r²SCAN single points without a core hole and with each, in VASP, from a semilocal warm-up, 3 runs (190 atoms): 305 to 471 s each on 16 vCPUs (AMD EPYC, Intel Xeon).", "HSE06 single point without a core hole, in VASP, from a semilocal warm-up, 2 runs (190 atoms): 674 to 979 s each on 16 vCPUs (AMD EPYC, Intel Xeon).", "HSE06 single point with a core hole, in VASP, from a semilocal warm-up, 4 runs (190 atoms): 1,075 to 1,301 s each on 16 vCPUs (AMD EPYC, Intel Xeon).", "PBEsol single points without a core hole and with each, in VASP, from a semilocal warm-up, 3 runs (190 atoms): 177 to 355 s each on 16 vCPUs (AMD EPYC).", "PBEsol single point without a core hole, in VASP, from a semilocal warm-up (190 atoms): 63 s on 16 vCPUs (Intel Xeon)."]}